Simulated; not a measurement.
{"formula": "V4MnRu5", "space_group": "P4/mmm", "property": "relaxed structure and formation energy", "method": {"name": "r²SCAN", "program": "dft", "known_error": "On magnetic metals in our tests, it missed measured formation enthalpies by 0.08 eV per atom and volumes by 2% on average. Its competing phases and elements may have used any of our builds. Put on one zero, their energies agreed within 0.13 meV per atom in nine of ten, but about one magnetic run in fifty ended in another state."}, "notes": ["A learned potential took the relaxation's first steps, and DFT finished it. No distortion of lower symmetry was looked for, except any that an order of spins or orbitals brings, so the crystal may be unstable against one.", "The hull is built from a list of measured and predicted phases of these elements, in the same method. Most of those were relaxed by a learned potential and then loosely by DFT, which in a few left the potential's cell as it was.", "In our tests the cohesive energies of 22 transition metals missed by 0.4 eV per atom on average, and a compound carries its elements' errors in proportion.", "The states at the Fermi level are averaged over about 0.1 eV.", "A label such as V1 counts that element's sites, in the structure's order.", "The formation energy is relative to bcc V, antiferromagnetic δ-Mn (lower in r²SCAN than its usual form) and hcp Ru.", "Our list of phases has no other structure of this formula, so none was compared.", "r²SCAN can give a metal moments that are too large, or that the real one lacks, and can choose the wrong order."], "structure": {"cell": {"a": 2.998, "c": 15.02}, "sites": [["V", "2g", 0, 0, 0.1968], ["V", "2g", 0, 0, 0.3994], ["Mn", "1a", 0, 0, 0], ["Ru", "1d", 0.5, 0.5, 0.5], ["Ru", "2h", 0.5, 0.5, 0.1079], ["Ru", "2h", 0.5, 0.5, 0.3028]], "relaxed_in": "r²SCAN", "before_relaxation": {"source": "a calculated one from the Alexandria database", "space_group": "P4/mmm", "cell": {"a": 3.018, "c": 15.056}, "sites": [["V", "2g", 0, 0, 0.1954], ["V", "2g", 0, 0, 0.3988], ["Mn", "1a", 0, 0, 0], ["Ru", "1d", 0.5, 0.5, 0.5], ["Ru", "2h", 0.5, 0.5, 0.1053], ["Ru", "2h", 0.5, 0.5, 0.3019]]}}, "values": {"formation_energy_eV_per_atom": -0.323, "energy_above_hull_meV_per_atom": 13, "cohesive_energy_eV_per_atom": 5.66, "band_gap_eV": 0.0, "states_at_fermi_level_per_eV_per_atom": 0.77, "unenhanced_sommerfeld_coefficient_mJ_per_K2_per_mol_of_atoms": 1.81, "density_g_per_cm3": 9.4, "volume_Å3_per_atom": 13.5, "magnetic_order": "ferromagnetic", "kind_of_order_is_decided_in_this_method": true, "net_moment_μB_per_formula_unit": 6.06, "dimensions_of_bonding": 3, "is_polar": false, "nearest_neighbours_Å": {"V–Ru": 2.51, "Mn–Ru": 2.67}, "neighbours": {"V1": "8 Ru (4 at 2.51 and 4 at 2.65 Å), 1 Mn at 2.96 Å and 5 V (4 at 3.00 and 1 at 3.04 Å)", "V2": "8 Ru (4 at 2.57 and 4 at 2.60 Å) and 6 V (4 at 3.00, 1 at 3.02 and 1 at 3.04 Å)", "Mn": "8 Ru at 2.67 Å, 2 V at 2.96 Å and 4 Mn at 3.00 Å", "Ru1": "8 V at 2.60 Å and 6 Ru (2 at 2.96 and 4 at 3.00 Å)", "Ru2": "4 V at 2.51 Å, 4 Mn at 2.67 Å and 5 Ru (1 at 2.93 and 4 at 3.00 Å)", "Ru3": "8 V (4 at 2.57 and 4 at 2.65 Å) and 6 Ru (1 at 2.93, 1 at 2.96 and 4 at 3.00 Å)"}, "lowest_mixture_of_other_formulas": [{"formula": "V3MnRu4", "space_group": "R-3m", "share_of_atoms": 0.8, "formation_energy_eV_per_atom": -0.337, "structure_is_by_analogy": true}, {"formula": "V5Ru3", "space_group": "Cmmm", "share_of_atoms": 0.1, "formation_energy_eV_per_atom": -0.367, "structure_is_from": "Alexandria"}, {"formula": "V3Ru5", "space_group": "Pbam", "share_of_atoms": 0.1, "formation_energy_eV_per_atom": -0.29, "structure_is_by_analogy": true}], "energy_above_that_mixture_meV_per_atom": 13}, "run_times": {"relaxation_and_ground_state": ["The learned potential PET-OMat, first guess at the structure, which DFT may not use (10 atoms): 10 s on 4 vCPUs (AMD EPYC).", "r²SCAN single point, 7 runs (10 atoms, spin-polarised): from 11 s (64 k-points) to 24 s (648 k-points, light settings) on 4 vCPUs (AMD EPYC), summing to 2.1 min.", "r²SCAN single point, 13 runs (spin-polarised): from 13 s (10 atoms, 676 k-points) to 2.3 min (40 atoms, 128 k-points, light settings) on 16 vCPUs (AMD EPYC), summing to 11 min.", "r²SCAN relaxation, 5 runs (spin-polarised): from 14 s (10 atoms, 324 k-points, 5 steps) to 63 s (20 atoms, 576 k-points, 4 steps) on 16 vCPUs (AMD EPYC), summing to 3.2 min.", "r²SCAN relaxation (20 atoms, 162 k-points, spin-polarised, 4 steps): 15 min on 16 vCPUs (AMD EPYC).", "r²SCAN single point, 2 runs (20 atoms, 324 k-points, spin-polarised): 5.8 min each on 32 vCPUs (AMD EPYC).", "r²SCAN single point with band energies (10 atoms, 1,152 k-points, bands at 169 k-points, spin-polarised): 28 s on 16 vCPUs (AMD EPYC).", "Together these used 14 vCPU-hours."]}}